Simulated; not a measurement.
{"formula": "SrNi2In3", "space_group": "Cmcm", "property": "relaxed structure and formation energy", "method": {"name": "r²SCAN", "program": "dft", "known_error": "On alloys and other crystals with few anions or none in our tests, it missed measured formation enthalpies by 0.05 eV per atom and volumes by 1.5% on average. Its competing phases and elements may have used any of our builds. Put on one zero, their energies agreed within 0.13 meV per atom in nine of ten, but about one magnetic run in fifty ended in another state."}, "notes": ["A learned potential took the relaxation's first steps, and DFT finished it. No distortion of lower symmetry was looked for, except any that an order of spins or orbitals brings, so the crystal may be unstable against one.", "The hull is built from a list of measured and predicted phases of these elements, in the same method. Most of those were relaxed by a learned potential and then loosely by DFT, which in a few left the potential's cell as it was.", "In our tests the cohesive energies of 22 transition metals missed by 0.4 eV per atom on average, and a compound carries its elements' errors in proportion.", "The states at the Fermi level are averaged over about 0.1 eV.", "A label such as In1 counts that element's sites, in the structure's order.", "The formation energy is relative to fcc Sr (ferromagnetic in r²SCAN, unlike the real metal; the moments lower that metal by about 8 meV per Sr atom), ferromagnetic fcc Ni and tetragonal In.", "Our list of phases has no other structure of this formula, so none was compared."], "values": {"formation_energy_eV_per_atom": -0.307, "energy_above_hull_meV_per_atom": 77, "cohesive_energy_eV_per_atom": 3.36, "band_gap_eV": 0.0, "states_at_fermi_level_per_eV_per_atom": 0.57, "unenhanced_sommerfeld_coefficient_mJ_per_K2_per_mol_of_atoms": 1.35, "density_g_per_cm3": 7.18, "volume_Å3_per_atom": 21.17, "magnetic_order": "none", "dimensions_of_bonding": 3, "is_polar": false, "nearest_neighbours_Å": {"Ni–In": 2.55, "Sr–In": 3.36}, "neighbours": {"Sr": "11 In at 3.36 to 3.77 Å, 4 Ni at 3.73 Å and 2 Sr at 3.79 Å", "Ni": "6 In (2 at 2.55, 2 at 2.64 and 2 at 2.77 Å), 2 Ni at 2.78 Å and 2 Sr at 3.73 Å", "In1": "4 Ni at 2.64 Å, 4 In (2 at 2.88 and 2 at 2.90 Å) and 3 Sr (1 at 3.36 and 2 at 3.74 Å)", "In2": "4 Ni (2 at 2.55 and 2 at 2.77 Å), 3 In (1 at 2.88 and 2 at 3.08 Å) and 4 Sr (1 at 3.49, 2 at 3.52 and 1 at 3.77 Å)"}, "lowest_mixture_of_other_formulas": [{"formula": "SrIn2", "space_group": "P6_3/mmc", "share_of_atoms": 0.5, "formation_energy_eV_per_atom": -0.621, "structure_is_from": "the Materials Project"}, {"formula": "NiIn", "space_group": "P6/mmm", "share_of_atoms": 0.333, "formation_energy_eV_per_atom": -0.222, "structure_is_from": "the Materials Project"}, {"formula": "Ni", "share_of_atoms": 0.167}], "energy_above_that_mixture_meV_per_atom": 77}, "structure": {"cell": {"a": 10.83, "b": 8.453, "c": 5.551}, "sites": [["Sr", "4c", 0, 0.1527, 0.25], ["Ni", "8e", 0.2964, 0, 0], ["In", "4c", 0, 0.5506, 0.25], ["In", "8g", 0.1939, 0.7829, 0.25]], "relaxed_in": "r²SCAN", "before_relaxation": {"source": "a calculated one from the Alexandria database", "space_group": "Cmcm", "cell": {"a": 10.622, "b": 8.654, "c": 5.655}, "sites": [["Sr", "4c", 0, 0.1444, 0.25], ["Ni", "8e", 0.2885, 0, 0], ["In", "4c", 0, 0.5357, 0.25], ["In", "8g", 0.1886, 0.7809, 0.25]]}}, "notes_on_the_results": {"notes": ["No lower state came from starting with parallel or opposed spins."]}, "run_times": {"relaxation_and_ground_state": ["The learned potential PET-OMat, first guess at the structure, which DFT may not use (12 atoms): 11 s on 4 vCPUs (AMD EPYC).", "r²SCAN single point, 4 runs (12 atoms): from 14 s (160 k-points, light settings) to 20 s (36 k-points, spin-polarised) on 4 vCPUs (Intel Xeon), summing to 67 s.", "r²SCAN single point, 9 runs: from 10 s (12 atoms, 175 k-points, spin-polarised, light settings) to 37 s (24 atoms, 80 k-points, spin-polarised, light settings) on 16 vCPUs (Intel Xeon), summing to 3.3 min.", "r²SCAN relaxation (12 atoms, 180 k-points, 6 steps): 19 s on 16 vCPUs (Intel Xeon).", "r²SCAN single point with band energies (12 atoms, 192 k-points, bands at 144 k-points): 30 s on 16 vCPUs (Intel Xeon).", "Together these used 72 vCPU-minutes."]}}